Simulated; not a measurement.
{"step": "Ge–H + HCl → Ge–Cl + H₂", "site": "a dangling bond on Ge, backed by two Si and one Ge", "place": "0.5 Å into the Si₀.₅Ge₀.₅ from interface 2, relaxed Si₀.₅Ge₀.₅(001) under SiO₂", "stack": "SiO₂ on relaxed Si₀.₅Ge₀.₅(001)", "series": ["a molecule that takes the H off one passivated site (at H109, a dangling bond on Ge, backed by two Si and one Ge) in a stack of SiO₂ on relaxed Si₀.₅Ge₀.₅(001), by the molecule"], "model": "The clean cell has 212 atoms and is 11.1 × 11.1 Å in the plane. It repeats 18 Å of Si₀.₅Ge₀.₅ and 12 Å of amorphous SiO₂, with no vacuum. In the plane the Si₀.₅Ge₀.₅ has r²SCAN's lattice constant (a = 5.550 Å). The alloy is ordered, but its atoms that bond to the film's anions are all Si, and those that bear H are Ge. Its band edges are those of a 16-atom cell, which in r²SCAN lay within 0.06 eV (about 10% of the gap) of the mean of six random 64-atom ones. The film is one small, fully bonded network of about 2.2 g/cm³, which stands in for the glass. The channel's atoms with one, two and three bonds to O number 5, 2 and 1 at interface 1, and 4, 3 and 2 at interface 2. The cell is one of 48 networks that were annealed by switching bonds under a model of springs, with four H atoms on chosen sorts of site. The learned potential PET-MAD relaxed the lowest, and r²SCAN chose among eight for a low energy, a clean gap, a small field in the channel and a usual density. The cell was aged until 47 anneals and pushes with PET-MAD proposed nothing that r²SCAN put 0.01 eV lower. r²SCAN then relaxed its atoms and its period. A real interface has many local structures, and this is only one.", "method": "Plane-wave PAW DFT in our DFT code, with waves that fade out about a cutoff of 510 eV and end at 561, the one k-point (¼, ¼, ¼) and 0.01 eV of Gaussian smearing. A model of springs sketched routes for this step, with its possible partners and the sides from which they meet. A learned potential followed those, and proposed 2 routes. The meta-GGA r²SCAN took a single point at each one's top, and relaxed the ends of the lowest 1, with all atoms free in a fixed lattice. It ran a climbing-image nudged elastic band of five inner images on 1 of them. The screened hybrid HSE06 then relaxed that route's ends and band again. The values in the double range-separated hybrid HISS are single points on HSE06's structures. The values in r²SCAN+rVV10 and the GGA RPBE are single points on r²SCAN's structures. The periodic images of each stage's fitted dipole are removed by this study's own model of layered dielectrics. Every functional's start, top and end were solved with a search for lower electronic states. This is one step at one site of one model, and another mechanism can be lower. The energies have no vibrations, tunnelling or temperature.", "known_errors": "Against 10 measured activation energies of H₂'s reaction with dangling bonds and of the H's loss, with zero-point terms, HSE06 was 0.35 eV off on average (16% of their size). That missed our marks, but beat predicting no change between like cases. The others' mean misses were: HISS 0.36 eV (17%), r²SCAN 0.39 eV (18%). At the Si and Ge of a channel, its barriers counted from H₂ in the gas were on average 0.33 eV too low (21%), and its energies to free an H atom 0.48 eV too high (18%). Some of the measured barriers count from H₂ dissolved in the oxide, which could move that first error by 0.1 eV (6%) either way. Those are all in Si, SiGe, SiC or SiO₂, and no other material's, passivant's or step's energy was checked. In 162 cases drawn at random, a wider search from another seed found a top over 0.1 eV lower in r²SCAN for 11, by up to 1.05 eV (65% of its barrier). In 124 cases, VASP's r²SCAN barrier on the same structures differed by 0.01 eV on average (0.9%). A site alone was relaxed once from the clean stack's structure, with no search for lower forms. ", "notes": ["HSE06's start relaxed to another structure than r²SCAN's, with an atom over 0.7 Å away, so their reaction energies and the barriers from there can't be compared."], "conventions": "The reaction energy is the end's less the start's. Each is this route's own local minimum, with the reactants or the products side by side, and their lowest form can lie well under it. Atoms keep their numbers in the clean stack, but for added ones and the site's own H, which follow those, and z runs across the layers. Each near atom is given in one periodic image, so a bond may cross the cell's edge. An IAO charge is an atom's charge in our DFT code's intrinsic atomic orbitals.", "bonds_in_HSE06": {"broken": ["Ge3–H213", "Cl214–H215"], "formed": ["Ge3–Cl214", "H213–H215"]}, "barrier_eV": {"HSE06": 1.42, "HISS": 1.54, "r²SCAN": 0.63, "r²SCAN+rVV10": 0.63, "RPBE": 0.49}, "reverse_barrier_eV": {"HSE06": 1.14, "HISS": 1.22, "r²SCAN": 1.11, "r²SCAN+rVV10": 1.11, "RPBE": 1.07}, "reaction_energy_eV": {"HSE06": 0.29, "HISS": 0.32, "r²SCAN": -0.47, "r²SCAN+rVV10": -0.48, "RPBE": -0.57}, "eV over the neutral passivated site alone and HCl in the gas": {"start": {"HSE06": 0.49, "HISS": 0.4, "r²SCAN": 0.96, "r²SCAN+rVV10": 0.67, "RPBE": 1.85}, "top": {"HSE06": 1.91, "HISS": 1.93, "r²SCAN": 1.6, "r²SCAN+rVV10": 1.3, "RPBE": 2.34}, "end": {"HSE06": 0.77, "HISS": 0.71, "r²SCAN": 0.49, "r²SCAN+rVV10": 0.19, "RPBE": 1.27}}, "eV over the neutral passivated site alone and H₂ in the gas": {"start": {"HSE06": 0.43, "HISS": 0.36, "r²SCAN": 1.13, "r²SCAN+rVV10": 1.03, "RPBE": 1.57}, "top": {"HSE06": 1.85, "HISS": 1.9, "r²SCAN": 1.77, "r²SCAN+rVV10": 1.66, "RPBE": 2.07}, "end": {"HSE06": 0.72, "HISS": 0.68, "r²SCAN": 0.66, "r²SCAN+rVV10": 0.56, "RPBE": 1.0}}, "reaction_energy_between_the_separated_parts_eV": {"HSE06": 0.06, "HISS": 0.03, "r²SCAN": -0.17, "r²SCAN+rVV10": -0.37, "RPBE": 0.28}, "agreement_of_the_functionals": "The hybrids' path and the others' join different structures, so their values can't be compared.", "paths": {"HSE06": {"distance_along_it_angstrom": [0.0, 2.19, 4.19, 6.13, 7.84, 9.6, 10.32], "uncorrected_energy_eV": [0.0, 0.15, 0.46, 0.74, 1.42, 0.37, 0.29], "lengths_angstrom": {"Ge3–H213": [1.53, 1.53, 1.53, 1.53, 1.83, 2.74, 2.99], "Ge3–Cl214": [4.6, 3.96, 3.31, 3.06, 2.8, 2.2, 2.19], "H213–H215": [4.99, 3.45, 2.23, 1.76, 0.84, 0.74, 0.74], "Cl214–H215": [1.28, 1.29, 1.28, 1.28, 1.84, 2.35, 2.42]}}, "r²SCAN": {"distance_along_it_angstrom": [0.0, 0.7, 1.38, 2.0, 2.76, 3.58, 4.15], "uncorrected_energy_eV": [0.0, 0.13, 0.64, 0.26, -0.21, -0.44, -0.47], "lengths_angstrom": {"Ge3–H213": [1.55, 1.58, 1.85, 2.17, 2.57, 2.9, 3.07], "Ge3–Cl214": [3.14, 3.04, 2.77, 2.39, 2.24, 2.21, 2.2], "H213–H215": [1.42, 1.26, 0.84, 0.75, 0.74, 0.74, 0.74], "Cl214–H215": [1.3, 1.35, 1.84, 2.11, 2.3, 2.41, 2.46]}}}, "hydrogen's_vibrations_in_r²SCAN": {"moving_atoms_with_all_others_held": ["H213", "H215"], "harmonic_modes_per_cm": {"start": [438, 539, 589, 947, 1946, 2506], "top": ["456i", 272, 799, 899, 1216, 2866], "end": [261, 356, 407, 589, 740, 4449]}, "zero_point_energy_to_add_eV": {"barrier": {"H": -0.057, "D": -0.04}, "reverse_barrier": {"H": -0.047, "D": -0.033}, "reaction_energy": {"H": -0.01, "D": -0.007}}}, "rates": {"about": "Estimates as (kT/h) exp(−barrier/kT), with any zero-point term above, and with no entropy or tunnelling. They are for atoms that already lie as at that end, so the supply of a reactant isn't in them. A barrier under 0.15 eV has none, nor has a path with no top between its ends, or an end that is held or that lies over a dip. The isotope ratio is from the harmonic partition functions of the modes above. An error of 0.1 eV is a factor of 18 at 125 °C, and of 6 at 400 °C.", "forward at 125 °C": {"log10_per_second": {"HSE06": -4.3, "HISS": -5.9, "r²SCAN": 5.7, "r²SCAN+rVV10": 5.7, "RPBE": 7.4}, "rate_over_that_with_D_for_every_moving_H": 1.8}, "forward at 400 °C": {"log10_per_second": {"HSE06": 2.9, "HISS": 2.0, "r²SCAN": 8.9, "r²SCAN+rVV10": 8.9, "RPBE": 9.9}, "rate_over_that_with_D_for_every_moving_H": 1.5}, "reverse at 125 °C": {"log10_per_second": {"HSE06": -0.9, "HISS": -1.9, "r²SCAN": -0.5, "r²SCAN+rVV10": -0.5, "RPBE": 0.0}, "rate_over_that_with_D_for_every_moving_H": 2.2}, "reverse at 400 °C": {"log10_per_second": {"HSE06": 5.0, "HISS": 4.4, "r²SCAN": 5.2, "r²SCAN+rVV10": 5.2, "RPBE": 5.5}, "rate_over_that_with_D_for_every_moving_H": 2.0}}, "electrons_in_HSE06": {"gap of Si₀.₅Ge₀.₅, eV": 0.93, "start": {"iao_charges": {"H213": -0.04, "Cl214": -0.17, "H215": 0.23, "Ge3": -0.03}}, "top": {"iao_charges": {"H213": -0.01, "Cl214": -0.52, "H215": 0.14, "Ge3": 0.21}}, "end": {"iao_charges": {"H213": -0.03, "Cl214": -0.29, "H215": 0.03, "Ge3": 0.17}}}, "ends_in_HSE06": {"start": [{"atom": "H213", "bonds_angstrom": {"Ge3": 1.527}}, {"atom": "Cl214", "bonds_angstrom": {"H215": 1.279}}, {"atom": "H215", "bonds_angstrom": {"Cl214": 1.279}}, {"atom": "Ge3", "bonds_angstrom": {"H213": 1.527, "Si108": 2.338, "Si12": 2.407, "Ge11": 2.474}, "bond_angles_degrees": [96.6, 107.4, 107.7, 107.9, 116.2, 119.5]}], "end": [{"atom": "H213", "bonds_angstrom": {"H215": 0.741}}, {"atom": "Cl214", "bonds_angstrom": {"Ge3": 2.19}}, {"atom": "H215", "bonds_angstrom": {"H213": 0.741}}, {"atom": "Ge3", "bonds_angstrom": {"Cl214": 2.19, "Si108": 2.33, "Si12": 2.393, "Ge11": 2.501}, "bond_angles_degrees": [94.5, 99.6, 108.3, 109.1, 122.3, 125.1]}]}, "near_atoms_in_HSE06_angstrom": {"start": {"H215": [-1.21, -0.41, -4.87], "H213": [0.04, -0.26, -0.03], "Cl214": [-1.58, -1.32, -4.04], "Ge3": [-1.0, -1.24, 0.52], "O110": [0.86, 2.43, 0.47], "O200": [-2.11, 1.01, -1.76], "O111": [2.68, 0.64, 0.46], "Si4": [2.32, 2.09, -0.18], "O177": [0.19, 1.16, -3.05], "Si12": [0.17, -2.8, 1.94], "Si10": [0.04, 2.89, 1.85], "Ge11": [-2.57, 0.04, 1.94], "Si108": [-2.61, -2.15, -0.91], "Si122": [-1.26, 1.81, -2.87], "Si19": [-1.14, 1.36, 3.32], "O144": [-2.8, 2.96, 0.36], "Si136": [-3.66, 0.52, -1.78], "O172": [-3.64, -1.07, -1.56], "Si8": [-3.83, 1.76, 0.81], "O211": [-2.25, -3.2, -2.09], "Si1": [-1.71, 4.08, 0.86], "O163": [-3.39, -2.97, 0.23], "O145": [-1.22, 3.35, -2.45], "O194": [2.22, -2.5, -2.74], "O207": [-4.49, 1.2, -0.58], "O173": [-2.05, 1.74, -4.28], "O149": [1.32, -1.83, -5.16], "Si116": [-3.65, 1.68, -4.48], "O166": [-2.99, -4.19, -4.4], "Si135": [0.53, -2.91, -6.06], "O153": [-0.7, -2.17, -6.81], "O152": [-3.96, 0.79, -5.75], "O184": [-3.21, -1.33, -6.92]}, "top, those over 0.1 Å from the start": {"H215": [0.0, 0.0, 0.0], "H213": [-0.61, 0.39, 0.42], "Cl214": [1.13, -1.2, -0.8], "Ge3": [-1.24, -1.32, 0.69], "O111": [2.92, 0.82, 0.51], "Ge11": [-2.73, 0.05, 2.08], "Si108": [-2.63, -2.1, -1.01], "Si122": [-1.31, 1.73, -2.98], "O172": [-3.68, -1.05, -1.66], "O211": [-2.17, -3.11, -2.18], "O145": [-1.42, 3.31, -2.71], "O194": [2.35, -2.67, -2.91], "O173": [-2.11, 1.44, -4.36], "O149": [1.23, -1.77, -5.13], "O166": [-2.94, -4.02, -4.49], "O153": [-0.77, -2.18, -6.73], "O152": [-4.27, 0.8, -5.72], "O184": [-3.2, -1.25, -6.82]}, "end, those over 0.1 Å from the start": {"H215": [-0.55, 1.3, 0.01], "H213": [-1.26, 1.49, 0.07], "Cl214": [0.66, -0.72, -0.54], "Ge3": [-1.09, -1.46, 0.55], "O110": [1.1, 2.47, 0.6], "O200": [-2.13, 0.88, -1.92], "O111": [3.0, 0.74, 0.43], "Si4": [2.47, 2.14, -0.2], "O177": [0.17, 1.18, -3.16], "Si12": [0.18, -2.9, 1.99], "Si108": [-2.67, -2.18, -1.0], "Si122": [-1.32, 1.72, -3.04], "O172": [-3.7, -1.1, -1.65], "O211": [-2.24, -3.18, -2.19], "O163": [-3.45, -2.99, 0.15], "O145": [-1.45, 3.27, -2.67], "O173": [-2.12, 1.49, -4.44], "O149": [1.2, -1.8, -5.06], "O153": [-0.78, -2.14, -6.71], "O152": [-4.3, 0.86, -5.76], "O184": [-3.21, -1.22, -6.8]}}, "run_times": ["r²SCAN relaxation in our DFT code (212 atoms): 49 s on 16 vCPUs (AMD EPYC).", "r²SCAN single point with a search for lower states in our DFT code, 5 runs (212 to 214 atoms): 105 to 181 s each on 16 vCPUs (AMD EPYC, Intel Xeon 6975P-C).", "sketches of the reaction's routes from a model of springs: 3 s on 2 vCPUs (Intel Xeon).", "searches for saddles and their ends with a learned potential, and not DFT (214 atoms): 114 s on one shared H100.", "r²SCAN single point in our DFT code, 2 runs (214 atoms): 61 to 86 s each on 16 vCPUs (AMD EPYC, Intel Xeon).", "r²SCAN relaxation of a reaction's end in our DFT code, 3 runs (212 to 214 atoms): 93 to 197 s each on 16 vCPUs (AMD EPYC, AMD EPYC 9755, Intel Xeon 6975P-C).", "r²SCAN elastic band in our DFT code (214 atoms): 1,167 s on 16 vCPUs (AMD EPYC 9755).", "HSE06 relaxation in our DFT code (212 atoms): 384 s on 16 vCPUs (AMD EPYC).", "HSE06 single point with a search for lower states in our DFT code, 5 runs (212 to 214 atoms): 34 to 36 s each on one H100.", "HSE06 relaxation of a reaction's end in our DFT code, 2 runs (214 atoms): 357 to 637 s each on 16 vCPUs (AMD EPYC).", "HSE06 elastic band in our DFT code (214 atoms): 104 s on one H100.", "HSE06 relaxation of a reaction's end in our DFT code (212 atoms): 15 s on one H100.", "HISS single point with a search for lower states in our DFT code, 4 runs (212 to 214 atoms): 48 to 51 s each on one H100.", "HISS single point with a search for lower states in our DFT code (212 atoms): 56 s on one H200.", "RPBE single point with a search for lower states in our DFT code, 5 runs (212 to 214 atoms): 100 to 277 s each on 16 vCPUs (AMD EPYC, Intel Xeon, Intel Xeon 6975P-C).", "r²SCAN+rVV10 single point with a search for lower states in our DFT code, 5 runs (212 to 214 atoms): 106 to 327 s each on 16 vCPUs (AMD EPYC, Intel Xeon, Intel Xeon 6975P-C).", "r²SCAN displacements of hydrogen in our DFT code, 3 runs (214 atoms): 250 to 1,309 s each on 16 vCPUs (AMD EPYC, Intel Xeon)."]}